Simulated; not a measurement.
{"formula": "SrCu2GeSe4", "space_group": "Ama2", "property": "self-trapping of a carrier as a small polaron", "of": {"carrier": "electron"}, "method": {"name": "r²SCAN supercell at one k-point, searched from several distortions in PBEsol, with the carrier's self-interaction avoided by taking its energy from an orbital of the distorted, neutral cell and its forces from a run with a twentieth of it, and corrected for the cell's size", "program": "VASP 6.6.1, with our DFT code for the permittivities, and pydefect 0.10.1 for the correction", "known_error": "In 34 cases in oxides and halides, of which only three were free holes, it agreed with measurement on whether a carrier traps itself."}, "notes": ["A starting distortion around a single atom was calculated for Ge and Cu, and for no other element.", "Only a few of the crystal's bonds and sites were distorted, so a trap elsewhere isn't ruled out.", "The remaining notes are on the crystal's structure and ground state.", "r²SCAN puts Cu's and Ag's filled d levels too high, so such a compound's gap is typically 0.6 to 1.1 eV too narrow, and can close."], "caution": "Some of these results are doubtful; see the notes after them.", "structure": {"cell": {"a": 10.763, "b": 10.816, "c": 6.57}, "sites": [["Sr", "4a", 0, 0, 0], ["Cu", "8c", 0.1301, 0.2189, 0.4054], ["Ge", "4b", 0.25, 0.3536, 0.903], ["Se", "4b", 0.25, 0.0522, 0.2451], ["Se", "4b", 0.25, 0.3934, 0.2587], ["Se", "8c", 0.0765, 0.2471, 0.7589]], "relaxed_in": "r²SCAN", "starting_structure": "a calculated one from the Materials Project"}, "values": {"trapping_energy_eV": 0.0}, "ground_state": {"method": "r²SCAN", "program": "our DFT code", "energy_above_hull_meV_per_atom": 12, "magnetic_order": "none"}, "notes_on_the_results": {"notes": ["The supercell has 48 atoms, and its images lie 10.8 Å apart. In that cell, at one mean-value k-point, away from Γ, VASP relaxed two starting distortions with PBEsol, in which none bound the electron, and then the likeliest of them with r²SCAN. In r²SCAN, at that k-point, the undistorted cell's lowest empty orbital is 53% on Se, 25% on Ge and 18% on Cu, counting only what lies within spheres about the atoms, which would miss much of it if it is s-like.", "No self-trapped electron was found. Held on and around one Ge (one with 4 Se neighbours), it costs 0.07 eV more than a free electron at the conduction-band bottom, and is on the verge of spreading out. So the trapping energy is given as 0, though that cost is within this method's error. A large polaron, wider than the cell, isn't ruled out."]}, "run_times": {"this_property": ["Our DFT code, r²SCAN single point (16 atoms, 32 k-points): 11 s on 4 vCPUs (Intel Xeon 6975P-C).", "Our DFT code, r²SCAN DFPT Γ-point phonons, permittivity and Born charges with their ground state (16 atoms, 75 k-points, 320-point k-mesh for the density and further k-points of its own for the field's response): 8.2 min on 16 vCPUs (AMD EPYC).", "pydefect, finite-size charge corrections: 3 s on 4 vCPUs (Intel Xeon)."]}}